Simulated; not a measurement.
{"formula": "Ge2AsTe3", "space_group": "Immm", "property": "electric field gradients and quadrupole couplings", "method": {"name": "r²SCAN+rVV10", "program": "dft", "known_error": "In our tests on 74 crystals, 83 quadrupole couplings of various elements lay typically 10% from the measured ones, and within 25% four times in five, though small ones can be far off."}, "notes": ["The gradients are for atoms at rest. Vzz is the tensor's principal value of largest size. A coupling is the size of eQVzz/h, for the isotope's tabulated quadrupole moment Q (Stone, IAEA, INDC(NDS)-0833, 2021). A site's number counts its element's sites in the structure's order.", "Spin–orbit coupling is left out, which can move the gradients at and beside Te. In our tests it moved some heavy elements' by next to nothing, and Bi's in Bi₂Se₃ by over half."], "caution": "Some of these results are doubtful; see the notes after them.", "values": {"sites": {"Ge": {"Vzz_1e21_V_per_m2": 1.85, "asymmetry": 0.02, "isotope": "73Ge", "quadrupole_coupling_size_MHz": 8.76, "highest_NQR_line_MHz": 1.46}, "As": {"Vzz_1e21_V_per_m2": -5.53, "asymmetry": 0.06, "Vzz_axis": "along b (towards a neighbouring Te)", "isotope": "75As", "quadrupole_coupling_size_MHz": 41.5, "highest_NQR_line_MHz": 20.8}, "Te1": {"Vzz_1e21_V_per_m2": 12.8, "asymmetry": 0.31}, "Te2": {"Vzz_1e21_V_per_m2": -9.2, "asymmetry": 0.47}}}, "structure": {"cell": {"a": 4.229, "b": 5.908, "c": 12.291}, "sites": [["Ge", "4i", 0, 0, 0.3326], ["As", "2a", 0, 0, 0], ["Te", "2d", 0.5, 0, 0.5], ["Te", "4j", 0.5, 0, 0.1661]], "relaxed_in": "r²SCAN+rVV10", "starting_structure": "a calculated one from the Alexandria database"}, "ground_state": {"method": "r²SCAN+rVV10", "program": "dft", "energy_above_hull_meV_per_atom": 109, "magnetic_order": "none"}, "notes_on_the_results": {"notes": ["By Löwdin's projections, As's p orbital along the axis of Vzz holds 1.12 electrons, and the two across it 1.04 each on average. These counts move charge from anions to cations, so they compare only between sites with like neighbours, and to about 0.03 electron. In our tests an imbalance of under 0.2 electron followed the gradient poorly.", "At Ge, Te1 and Te2, a coarser mesh of k-points may change the gradient by up to a quarter, or by 0.04 × 10²¹ V/m² where it is small."]}, "run_times": {"this_property": ["r²SCAN+rVV10 single point with electric field gradients, 2 runs (6 atoms): 9 s (1,280 k-points) and 15 s (2,560 k-points) on 16 vCPUs (AMD EPYC).", "r²SCAN+rVV10 single point (6 atoms, 576 k-points): 29 s on 4 vCPUs (AMD EPYC).", "Together these used 8.3 vCPU-minutes."]}}